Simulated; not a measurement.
{"formula": "Y7ScO12", "space_group": "C2/c", "property": "band gap under pressure", "method": {"name": "r²SCAN, from cells of slightly less and more volume with the shape and atoms relaxed, at 0 K", "program": "dft", "known_error": "In our tests of r²SCAN on nine mostly stiff crystals without moments, the gap's dE/d ln V was on average 1.0 eV from the measured one and its dE/dP 7 meV per GPa, though a soft crystal's error per GPa can be many times that."}, "notes": ["The remaining notes are on the crystal's structure and ground state.", "The gap in r²SCAN is typically 20 to 30% too narrow, by our tests."], "values": {"gap_slope_with_pressure_meV_per_GPa": 20.7, "gap_slope_with_log_volume_eV": -3.12, "least_direct_gap_slope_with_log_volume_eV": -3.26, "hydrostatic_bulk_modulus_GPa": 151}, "structure": {"cell": {"a": 14.833, "b": 10.518, "c": 10.51, "beta": 134.84}, "sites": [["Y", "4a", 0, 0, 0], ["Y", "4e", 0, 0.2203, 0.25], ["Y", "4e", 0, 0.7117, 0.25], ["Y", "8f", 0.216, 0.2514, 0.7176], ["Y", "8f", 0.2461, 0.4981, 0.5302], ["Sc", "4b", 0, 0.5, 0], ["O", "8f", 0.0903, 0.3738, 0.4571], ["O", "8f", 0.1003, 0.1314, 0.7436], ["O", "8f", 0.1262, 0.364, 0.0338], ["O", "8f", 0.1314, 0.1403, 0.2296], ["O", "8f", 0.1356, 0.41, 0.7628], ["O", "8f", 0.1408, 0.1008, 0.5104]], "relaxed_in": "r²SCAN", "starting_structure": "an ordered model of a disordered alloy, made by putting other elements into a structure from the Materials Project or the Crystallography Open Database and relaxing it with the learned potential PET-OMat"}, "ground_state": {"method": "r²SCAN", "program": "dft", "energy_above_hull_meV_per_atom": 14, "band_gap_eV": 4.53, "magnetic_order": "none"}, "notes_on_the_results": {"notes": ["With 2% less and more volume (steps of 0.02 in ln V), and the shape and atoms relaxed, the pressure changes by +3.15 and −2.89 GPa, which is a bulk modulus of 151 GPa. Each 1% of volume changes a by 0.33%, b by 0.33% and c by 0.34%, and the angles too.", "The r²SCAN gap changes by +62 meV when squeezed and by −63 meV when stretched, so dE/d ln V is −3.12 eV and dE/dP is 20.7 meV per GPa.", "The least direct gap changes by +65 meV when squeezed and by −65 meV when stretched, so its dE/d ln V is −3.26 eV and its dE/dP is 21.6 meV per GPa."]}, "run_times": {"this_property": ["r²SCAN relaxation in a fixed cell, 7 runs (40 atoms, 4×4×4 k-mesh): from 24 s (2 steps) to 42 s (4 steps) on 16 vCPUs (AMD EPYC), summing to 4.2 min.", "r²SCAN single point with band energies, 3 runs (40 atoms, 24 k-points, bands at 15 k-points): 13 to 15 s each on 16 vCPUs (AMD EPYC), summing to 42 s.", "Together these used 79 vCPU-minutes."]}}